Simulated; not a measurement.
{"formula": "Sc4CuAg3", "space_group": "P4/mmm", "property": "optical response and colour of a metal", "method": {"name": "r²SCAN", "program": "dft", "known_error": "In our tests on 21 metals, its reflectance near 633 nm missed the measured one by 4 percentage points in the median, but by 19 to 28 in copper, TiN and AuAl₂, and in an earlier test by 38 in VN."}, "notes": ["The spectrum is that of independent particles, without local fields or spin–orbit coupling. The free electrons' damping isn't calculated, but taken as 0.1 eV. The transitions between bands are smeared by 0.1 eV, and their lifetimes, which would smooth peaks and dips, are left out.", "A reflectance is a flat surface's at normal incidence, and the colour is that of its mirror reflection in daylight. They and ε are means over polarisations. The film is free-standing and has that mean ε, and the sunlight is AM1.5G. The sphere is far smaller than the wavelength, and a value for a range is a mean over photon energy. The dip is the lowest clear local minimum from 390 to 750 nm, and its place is only rough.", "r²SCAN puts the filled d bands of Ag too high, so any transitions from them begin too low, in a true metal by some tenths of an eV.", "The lowest plasmon is taken as the first energy at which ε₁ rises through zero with an ε₂ under 2, or under 5 if that zero is sharp. The strongest peak of energy loss can lie far higher. Over 8 eV ε₁ often grazes zero, so the plasmon can be many eV wide, and another zero could have counted. Its energy hasn't been tested against measurement."], "values": {"unscreened_plasma_energy_of_free_electrons_eV": 4.96, "least_unscreened_plasma_energy_over_polarisations_eV": 4.86, "polarisation_of_plasmon_and_onset": "none, as they are those of the mean ε", "lowest_plasmon_eV": 11.4, "interband_onset_eV": null, "reflectance_percent": {"450 nm": 36, "550 nm": 33, "633 nm": 45, "650 nm": 47}, "permittivity_at_633_nm": {"ε1": -2.4, "ε2": 6.6}, "dip_in_reflectance": {"wavelength_nm": 520, "reflectance_percent": 31}, "interband_ε2": {"0.5 eV": 76, "0.75 eV": 22, "1 eV": 8.8, "1.25 eV": 7.8, "1.5 eV": 7.0, "2 eV": 6.3, "3 eV": 8.0, "5 eV": 6.5}, "plasmonic_quality_−ε1/ε2_at_633_nm": 0.36, "colour_CIELAB": {"L*": 66, "a*": 10, "b*": 0, "C*": 10}, "sunlight_absorbed_by_an_opaque_piece_percent": 41, "daylight_through_a_10_nm_film_percent": 53, "width_of_hyperbolic_range_eV": 0.0, "absorption_of_a_small_sphere_in_water_um2_per_um3": {"400 to 700 nm": 27, "700 to 1350 nm": 10}, "mean_interband_ε2_from_800_to_2500_nm": 18}, "structure": {"cell": {"a": 3.355, "c": 13.633}, "sites": [["Sc", "2g", 0, 0, 0.1143], ["Sc", "2g", 0, 0, 0.3719], ["Cu", "1c", 0.5, 0.5, 0], ["Ag", "1d", 0.5, 0.5, 0.5], ["Ag", "2h", 0.5, 0.5, 0.2437]], "relaxed_in": "r²SCAN", "starting_structure": "a calculated one from the Alexandria database"}, "ground_state": {"method": "r²SCAN", "program": "dft", "energy_above_hull_meV_per_atom": 4, "magnetic_order": "none"}, "notes_on_the_results": {"notes": ["The free electrons' plasma energy is 4.96 eV (5.0 across c and 4.9 along c). The mean ε₁ first rises through zero at 2.21 eV, but with an ε₂ of 6.3 that is too damped to count as a plasmon. The lowest zero that is sharp, or has little loss, is the plasmon at 11.40 eV.", "Up to 8 eV, the mean ε₂ of the transitions between bands has local peaks of 8.5 at 2.8 eV and 12 at 6.4 eV. It is already over 1 at 0.3 eV, the lowest energy that is looked at, so no onset is given. A clear window, in which it stays under 1 just above the plasmon, is looked for only where the plasmon lies under 5 eV.", "Between 0.5 and 5 eV, a small sphere of it in water absorbs with its most prominent peak at 3.97 eV, where its cross-section for each volume is 58 μm² per μm³ and ε is −0.66 + 5.4i for the polarisation that absorbs most. The sphere's plasmon needs ε₁ near −3.5 and a small ε₂.", "From 3.85 eV to 4.04 eV, ε₁ is negative for one polarisation and positive for another, and that is the widest of several such stretches. But to count as hyperbolic it has to be larger in size than ε₂ in both, and no such range is 0.05 eV wide. Within that stretch it comes nearest at 3.98 eV, where ε is −0.58 + 5.3i across c and 0.53 + 5.6i along c."]}, "run_times": {"this_property": ["r²SCAN single point with independent-particle optics (8 atoms, 392 k-points, 129 bands, k·p interpolation between the k-points): 94 s on 4 vCPUs (AMD EPYC)."]}}